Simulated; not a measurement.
{"material": "amorphous Si₇₁Al₂₀Mg₉ oxide", "family": "silicate glasses and oxynitrides", "design": {"base": "Si", "second": "Al", "second_percent": 20, "third": "Mg", "third_percent": 9, "fourth": null, "fourth_percent": 0, "nitrogen": 0}, "nominal_atomic_percent": {"Al": 7.12, "Mg": 3.2, "O": 64.41, "Si": 25.27}, "method": "One cell of this glass, which learned potentials quenched from the melt and DFT then relaxed. One cell's values scatter about the glass's. Springs kept the hot anions from pairing. So fast a quench leaves more disorder than a real glass has, and the composition may really crystallise or unmix. VASP then calculated the cells in r²SCAN+rVV10 at one k-point, without spin. A cell counts as relaxed if no force is over 0.15 eV/Å. A learned potential proposes how the ions follow a strain or a field, and directions in which it slides are pinned. That can leave one cell's modulus a fifth too high. The moduli are Voigt's averages, an upper bound. Neighbours are counted within 1.32 times the cation's usual distance to its three nearest anions, and their means are over the cations. The mean bond length averages each kind of bond's median. The formation energy is from the elements' crystals and molecules, whose runs had their own cutoff and k-meshes, with no correction. The electrons' responses are plain r²SCAN's. The spectrum is of independent electrons on a finer mesh, with the empty bands raised by HSE06's shift. Tauc's line is fitted where α is 30,000 to 200,000 per cm, and no gap is given where it ends well below the cells' lowest transitions. The index is at 633 nm, from ε∞ in a finite field, with that spectrum's dispersion.", "check_against_measurements": {"summary": "Against measurements on dense films and bulk glasses of oxides and oxynitrides, this method's mean error, and its root-mean-square error in a change, were: density 1% low and 5% (45 cases); Young's modulus 18% low and 21% (29 cases); index 1% high and 3% (34 cases); dielectric constant κ 3% low and 37% (76 cases); Tauc gap 13% low and 23% (31 cases, and 1 with no value). Over amorphous materials of all sorts, they were 1% high and 2% for 50 bond lengths, and 1% high and 13% for 53 coordination numbers. No formation energy or thermal conductivity was compared.", "properties": {"density": {"bar": "met", "least_change_taken_as_resolved": "12%"}, "Young's modulus": {"bar": "missed, with an error in a change of 21% (23% among films), against a bar of 11% and 64% for predicting no change", "least_change_taken_as_resolved": "26%"}, "refractive index": {"bar": "missed, with an error in a change of 4.1% among films, against a bar of 3.5% and 19% for predicting no change", "least_change_taken_as_resolved": "7%"}, "dielectric constant κ": {"bar": "missed, with an error in a change of 37% (45% among films), against a bar of 15% and 90% for predicting no change", "least_change_taken_as_resolved": "57%"}, "Tauc gap": {"bar": "missed, with an error in a change of 23%, against a bar of 9% and 39% for predicting no change", "least_change_taken_as_resolved": "26%"}, "mean bond length": {"bar": "missed, with an error in a change of 2.7% among films, against a bar of 2% and 22% for predicting no change", "least_change_taken_as_resolved": "4%"}, "mean coordination number": {"bar": "missed, with an error in a change of 13% (15% among films), against a bar of 10% and 69% for predicting no change", "least_change_taken_as_resolved": "17%"}}}, "atoms_in_the_cell": {"Al": 8, "Mg": 3, "O": 67, "Si": 26}, "density_g_per_cm3": 2.376, "youngs_modulus_gpa": 80.622, "mean_coordination": 4.054, "mean_bond_length_angstrom": 1.681, "formation_energy_ev_per_atom": -3.004, "bulk_modulus_gpa": 50.554, "shear_modulus_gpa": 32.661, "failures": [], "structure_from_the_learned_potential": {"cubic_cell_side_angstrom": 11.365, "positions_angstrom": {"Al": [[9.5, 8.391, 0.184], [7.998, 4.349, 8.594], [8.941, 7.215, 3.081], [5.817, 5.19, 6.612], [6.002, 10.01, 8.352], [3.569, 9.2, 10.504], [8.043, 4.995, 5.321], [0.604, 0.877, 1.847]], "Mg": [[6.154, 7.529, 4.107], [5.428, 5.689, 9.818], [9.578, 11.188, 0.33]], "O": [[4.014, 6.168, 5.006], [6.069, 10.443, 2.061], [0.62, 0.376, 0.178], [3.216, 7.935, 6.889], [10.762, 9.584, 11.261], [9.0, 7.776, 10.047], [8.905, 7.284, 7.49], [7.474, 2.737, 8.961], [7.058, 0.028, 8.353], [7.75, 0.685, 3.113], [5.565, 11.182, 4.515], [6.88, 3.817, 2.038], [7.49, 4.647, 6.972], [9.036, 0.757, 9.862], [1.981, 9.763, 10.295], [1.561, 0.155, 3.085], [9.97, 0.732, 7.204], [6.566, 6.012, 5.204], [0.75, 4.595, 9.256], [2.661, 5.921, 8.422], [2.566, 3.268, 7.898], [1.001, 4.987, 6.635], [5.012, 10.193, 6.935], [4.606, 3.422, 0.927], [6.84, 8.512, 8.63], [9.26, 2.841, 2.564], [11.308, 10.946, 9.144], [9.037, 7.627, 4.821], [9.799, 1.066, 4.598], [6.255, 8.098, 0.759], [2.429, 5.664, 2.997], [7.768, 3.454, 4.552], [4.721, 10.507, 9.785], [8.307, 9.728, 0.748], [4.703, 8.704, 4.852], [6.29, 1.098, 10.546], [4.636, 4.183, 3.391], [4.351, 3.794, 9.708], [10.797, 2.956, 6.062], [3.749, 8.516, 0.732], [9.832, 5.412, 5.887], [4.725, 6.039, 0.137], [4.814, 6.817, 2.647], [5.376, 1.676, 2.707], [0.86, 2.572, 1.96], [7.476, 8.352, 2.967], [0.298, 4.599, 4.157], [3.65, 1.499, 10.871], [10.862, 3.493, 11.228], [0.423, 5.157, 1.565], [8.578, 5.458, 3.359], [2.989, 10.666, 5.172], [10.178, 0.521, 2.06], [7.322, 5.901, 9.278], [9.616, 7.401, 1.546], [2.192, 7.928, 4.531], [5.108, 6.269, 7.812], [4.044, 7.953, 9.399], [2.166, 3.717, 0.013], [11.086, 2.212, 8.991], [4.96, 3.727, 7.011], [11.293, 7.637, 6.079], [0.123, 7.093, 3.478], [9.629, 4.44, 9.002], [0.806, 0.703, 5.631], [0.444, 9.718, 4.561], [4.543, 1.493, 8.482]], "Si": [[4.787, 0.786, 9.949], [11.201, 4.446, 5.682], [3.736, 7.067, 8.139], [9.237, 1.305, 3.121], [0.606, 8.129, 4.672], [4.816, 7.345, 0.995], [1.488, 11.008, 4.584], [7.99, 7.409, 8.889], [4.557, 10.315, 5.431], [0.81, 5.652, 3.032], [1.752, 4.667, 8.037], [6.178, 0.328, 3.105], [0.752, 3.714, 0.866], [9.752, 7.115, 6.154], [0.598, 10.449, 10.568], [3.508, 7.682, 5.352], [10.705, 1.342, 5.886], [7.449, 1.197, 9.365], [3.623, 3.134, 11.086], [7.047, 9.205, 1.621], [3.957, 5.633, 3.434], [4.152, 3.041, 8.182], [10.356, 0.809, 8.777], [5.393, 3.237, 2.287], [10.853, 3.683, 9.628], [8.137, 3.901, 3.052]]}}, "structure_relaxed_by_dft": {"cubic_cell_side_angstrom": 11.348, "positions_angstrom": {"Al": [[9.495, 8.382, 0.182], [7.971, 4.342, 8.583], [8.924, 7.207, 3.073], [5.802, 5.181, 6.59], [5.981, 9.986, 8.353], [3.574, 9.186, 10.497], [8.033, 4.987, 5.313], [0.611, 0.875, 1.842]], "Mg": [[6.163, 7.535, 4.12], [5.406, 5.696, 9.807], [9.575, 11.171, 0.328]], "O": [[3.995, 6.15, 5.014], [6.054, 10.433, 2.04], [0.62, 0.38, 0.172], [3.19, 7.924, 6.884], [10.759, 9.563, 11.239], [8.977, 7.774, 10.033], [8.894, 7.264, 7.485], [7.448, 2.73, 8.946], [7.047, 0.012, 8.366], [7.741, 0.682, 3.095], [5.571, 11.153, 4.51], [6.875, 3.803, 2.032], [7.475, 4.645, 6.961], [9.027, 0.766, 9.855], [1.991, 9.753, 10.267], [1.572, 0.159, 3.079], [9.945, 0.735, 7.192], [6.551, 5.994, 5.18], [0.736, 4.602, 9.24], [2.672, 5.903, 8.425], [2.551, 3.256, 7.886], [1.006, 4.992, 6.62], [5.004, 10.181, 6.936], [4.602, 3.41, 0.919], [6.819, 8.49, 8.608], [9.262, 2.836, 2.554], [11.291, 10.927, 9.124], [9.016, 7.611, 4.813], [9.792, 1.061, 4.587], [6.245, 8.083, 0.749], [2.427, 5.654, 2.986], [7.768, 3.445, 4.543], [4.722, 10.485, 9.78], [8.3, 9.717, 0.737], [4.699, 8.687, 4.859], [6.277, 1.102, 10.547], [4.63, 4.175, 3.388], [4.347, 3.784, 9.688], [10.776, 2.958, 6.055], [3.737, 8.504, 0.744], [9.818, 5.408, 5.875], [4.714, 6.014, 0.156], [4.811, 6.818, 2.659], [5.362, 1.67, 2.707], [0.87, 2.569, 1.963], [7.467, 8.35, 2.958], [0.295, 4.597, 4.142], [3.634, 1.489, 10.858], [10.839, 3.474, 11.214], [0.42, 5.154, 1.55], [8.575, 5.452, 3.352], [2.986, 10.647, 5.174], [10.177, 0.511, 2.056], [7.301, 5.891, 9.267], [9.614, 7.402, 1.549], [2.192, 7.927, 4.516], [5.102, 6.263, 7.788], [4.051, 7.938, 9.394], [2.157, 3.717, 0.003], [11.08, 2.211, 8.971], [4.949, 3.718, 6.991], [11.28, 7.63, 6.069], [0.125, 7.09, 3.468], [9.599, 4.427, 8.994], [0.812, 0.711, 5.633], [0.438, 9.718, 4.559], [4.536, 1.483, 8.47]], "Si": [[4.778, 0.783, 9.94], [11.187, 4.446, 5.669], [3.731, 7.061, 8.127], [9.229, 1.298, 3.112], [0.605, 8.129, 4.659], [4.805, 7.33, 1.004], [1.491, 11.002, 4.582], [7.972, 7.392, 8.877], [4.555, 10.3, 5.43], [0.807, 5.651, 3.016], [1.748, 4.664, 8.027], [6.168, 0.324, 3.095], [0.748, 3.706, 0.863], [9.74, 7.11, 6.147], [0.605, 10.433, 10.546], [3.497, 7.67, 5.349], [10.688, 1.346, 5.878], [7.436, 1.195, 9.361], [3.614, 3.127, 11.066], [7.037, 9.196, 1.609], [3.952, 5.626, 3.436], [4.14, 3.032, 8.162], [10.341, 0.81, 8.761], [5.383, 3.229, 2.283], [10.832, 3.679, 9.615], [8.136, 3.895, 3.042]]}}, "run_times": ["melt and quench on the learned potential PET-MAD-S 1.6 (with VASP's single points, to correct its pressure), 6 runs (96 to 104 atoms): 6,403 to 7,622 s each on 4 vCPUs (AMD EPYC).", "r²SCAN+rVV10 relaxation in VASP, 6 runs (96 to 104 atoms): 242 to 549 s each on 16 vCPUs (AMD EPYC, Intel Xeon).", "r²SCAN response to a field in VASP, 4 runs (96 to 101 atoms): 902 to 1,183 s each on 16 vCPUs (AMD EPYC, Intel Xeon).", "r²SCAN+rVV10 force constants in VASP, 4 runs (96 to 101 atoms): 446 to 744 s each on 16 vCPUs (AMD EPYC, Intel Xeon).", "r²SCAN+rVV10 elastic constants in VASP, 6 runs (96 to 104 atoms): 562 to 980 s each on 16 vCPUs (AMD EPYC, Intel Xeon).", "HSE06 levels in VASP, 4 runs (96 to 101 atoms): 118 to 151 s each on 16 vCPUs (AMD EPYC, Intel Xeon).", "r²SCAN optical spectrum in VASP, 4 runs (96 to 101 atoms): 521 to 607 s each on 16 vCPUs (AMD EPYC, Intel Xeon).", "r²SCAN response to a field in VASP (again, by damped steps, as the Born charges had missed their sum rule), 3 runs (96 to 101 atoms): 1,537 to 2,163 s each on 16 vCPUs (AMD EPYC, Intel Xeon)."]}